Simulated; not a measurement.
{"formula": "Na2AgZrF8", "space_group": "Cmmm", "property": "relaxed structure and formation energy", "method": {"name": "r²SCAN", "program": "dft", "known_error": "On oxides and halides in our tests, it missed measured formation enthalpies by 0.07 eV per atom and volumes by 1% on average. Its competing phases and elements may have used any of our builds. Put on one zero, their energies agreed within 0.13 meV per atom in nine of ten, but about one magnetic run in fifty ended in another state."}, "notes": ["A learned potential took the relaxation's first steps, and DFT finished it. No distortion of lower symmetry was looked for, except any that an order of spins or orbitals brings, so the crystal may be unstable against one.", "The hull is built from a list of measured and predicted phases of these elements, in the same method. Most of those were relaxed by a learned potential and then loosely by DFT, which in a few left the potential's cell as it was.", "In our tests the cohesive energies of 22 transition metals missed by 0.4 eV per atom on average, and a compound carries its elements' errors in proportion.", "A label such as F1 counts that element's sites, in the structure's order.", "The formation energy is relative to bcc Na, fcc Ag, ω-Zr (lower in r²SCAN than its usual form) and F₂ molecules.", "Our list of phases has no other structure of this formula, so none was compared.", "Its gap is called direct or indirect in the zone of the magnetic cell, which is twice as large as the crystal's primitive cell and folds its bands.", "r²SCAN can choose the wrong magnetic order, or give one to a crystal that really has none."], "caution": "Some of these results are doubtful; see the notes after them.", "values": {"formation_energy_eV_per_atom": -3.012, "energy_above_hull_meV_per_atom": 53, "cohesive_energy_eV_per_atom": 4.49, "band_gap_eV": 1.33, "gap_is_direct": false, "least_direct_gap_eV": 1.36, "density_g_per_cm3": 3.74, "volume_Å3_per_atom": 14.7, "magnetic_order": "antiferromagnetic", "kind_of_order_is_decided_in_this_method": true, "net_moment_μB_per_formula_unit": 0.0, "dimensions_of_bonding": 3, "is_polar": false, "nearest_neighbours_Å": {"Zr–F": 2.0, "Ag–F": 2.01, "Na–F": 2.26}, "neighbours": {"Na": "6 F (2 at 2.26, 2 at 2.28 and 2 at 2.31 Å) [NaF₆ octahedron, angles 79 to 100°]", "Ag": "6 F (2 at 2.01 and 4 at 2.42 Å, the nearest two 180° apart)", "Zr": "6 F (2 at 2.00 and 4 at 2.03 Å) [ZrF₆ octahedron, angles 84 to 96°]", "F1": "1 Ag at 2.01 Å and 2 Na at 2.26 Å", "F2": "1 Zr at 2.00 Å and 2 Na at 2.31 Å", "F3": "1 Zr at 2.03 Å, 1 Na at 2.28 Å and 1 Ag at 2.42 Å"}, "shortest_distances_of_other_pairs_Å": {"Na–Na": 3.44, "Ag–Zr": 3.51, "Na–Ag": 3.87, "Na–Zr": 3.9}, "lowest_mixture_of_other_formulas": [{"formula": "Na5Zr2F13", "space_group": "C2/m", "share_of_atoms": 0.521, "formation_energy_eV_per_atom": -3.587, "structure_is_from": "the Materials Project"}, {"formula": "AgF2", "space_group": "Pbca", "share_of_atoms": 0.25, "formation_energy_eV_per_atom": -1.328, "structure_is_from": "the Materials Project"}, {"formula": "Na7Zr6F31", "space_group": "R3", "share_of_atoms": 0.229, "formation_energy_eV_per_atom": -3.775, "structure_is_from": "the Materials Project"}], "energy_above_that_mixture_meV_per_atom": 53}, "structure": {"cell": {"a": 6.938, "b": 7.244, "c": 7.018}, "sites": [["Na", "4k", 0, 0, 0.245], ["Ag", "2b", 0.5, 0, 0], ["Zr", "2c", 0.5, 0, 0.5], ["F", "4g", 0.2108, 0, 0], ["F", "4h", 0.2112, 0, 0.5], ["F", "8n", 0, 0.3128, 0.2855]], "relaxed_in": "r²SCAN", "before_relaxation": {"source": "a calculated one from the Alexandria database", "space_group": "Cmmm", "cell": {"a": 7.072, "b": 7.42, "c": 7.144}, "sites": [["Na", "4k", 0, 0, 0.2461], ["Ag", "2b", 0.5, 0, 0], ["Zr", "2c", 0.5, 0, 0.5], ["F", "4g", 0.2113, 0, 0], ["F", "4h", 0.2126, 0, 0.5], ["F", "8n", 0, 0.3135, 0.2872]]}}, "notes_on_the_results": {"notes": ["Through its 6 F, Na shares edges with 2 Na, and corners with 4 Ag and 4 Zr. Through its 6 F, Ag shares edges with 2 Zr, and corners with 8 Na. Through its 6 F, Zr shares edges with 2 Ag, and corners with 8 Na.", "Without a U, the gap in r²SCAN of a compound with moments on an open d shell can be several times too narrow."]}, "run_times": {"relaxation_and_ground_state": ["The learned potential PET-MAD, first guess at the structure, which DFT may not use (12 atoms): 11 s on 4 vCPUs (AMD EPYC).", "r²SCAN single point, 8 runs: from 15 s (12 atoms, 72 k-points, light settings) to 51 s (24 atoms, 32 k-points, spin-polarised, light settings) on 4 vCPUs (Intel Xeon), summing to 3.9 min.", "r²SCAN single point, 4 runs (spin-polarised): from 11 s (12 atoms, 256 k-points) to 43 s (24 atoms, 128 k-points) on 16 vCPUs (Intel Xeon), summing to 79 s.", "r²SCAN relaxation (12 atoms, 108 k-points, spin-polarised, 6 steps): 11 s on 16 vCPUs (Intel Xeon).", "r²SCAN single point with band energies, 2 runs (24 atoms, 128 k-points, spin-polarised): 30 s (bands at 47 k-points) and 53 s (bands at 64 k-points) on 16 vCPUs (Intel Xeon).", "Together these used 62 vCPU-minutes."]}}